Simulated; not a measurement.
{"formula": "Cu2FeGeS4", "space_group": "I-42m", "property": "pair of antisites", "of": {"defect": "Cu and Fe on each other's sites", "charge": 0}, "method": {"name": "r²SCAN supercell, relaxed in a fixed cell", "program": "dft", "known_error": "It wasn't checked against measurement; in our tests larger cells changed it by up to 0.52 eV, and may change it by more where the two atoms aren't neighbours or leave their sites."}, "notes": ["Two nearby atoms of unlike elements, from among Cu, Fe and Ge, were exchanged in an antiferromagnetic supercell of 64 atoms that repeats every 10.6 Å, and all atoms were relaxed in the fixed cell.", "Only the neutral defect was calculated, though in a crystal with a gap a charged one may cost less.", "The remaining notes are on the crystal's structure and ground state.", "r²SCAN can choose the wrong magnetic order, or give one to a crystal that really has none."], "caution": "The crystal's structure or ground state is in some doubt; see the notes after the results.", "values": {"energy_to_exchange_two_nearby_atoms_eV": 0.28}, "structure": {"cell": {"a": 5.313, "c": 10.437}, "sites": [["Cu", "4d", 0, 0.5, 0.25], ["Fe", "2a", 0, 0, 0], ["Ge", "2b", 0, 0, 0.5], ["S", "8i", 0.2452, 0.2452, 0.3741]], "relaxed_in": "r²SCAN", "starting_structure": "a measured one from the Crystallography Open Database"}, "ground_state": {"method": "r²SCAN", "program": "dft", "energy_above_hull_meV_per_atom": 0, "magnetic_order": "antiferromagnetic"}, "notes_on_the_results": {"notes": ["The cheapest pair is Cu–Fe (3.72 Å), whose exchange takes 0.28 eV.", "The mean distance to the atoms that were nearest to each site goes from 2.28 to 2.30 Å with Fe on Cu's site (4 S) and from 2.32 to 2.30 Å with Cu on Fe's site (4 S).", "The exchanged atoms' moments: Fe +3.1 μB, against −3.2 on its own site. Each is counted in a sphere whose size follows the atom's shortest bond, so part of a change can come from that. It has a net moment of 8.00 μB. The crystal's gap in r²SCAN is 0.78 eV, and the swap leaves no level deep in it, and no free electrons or holes. Its empty levels lie down to about 0.1 eV under the conduction band.", "A learned potential (PET-OMat) gave DFT its first guesses, and found no other low minimum by pushing the atoms around this pair, leaving aside any in which it goes back. Also relaxed: Fe–Ge (3.76 Å), 1.00 eV higher. A further pair was relaxed only with that potential, which puts Cu–Ge (3.72 Å) higher, though it can misrank them.", "The remaining notes are on the crystal's structure and ground state.", "Without a U, the gap in r²SCAN of a compound with moments on an open d shell can be several times too narrow."]}, "run_times": {"this_property": ["The learned potential PET-OMat, relaxations of a supercell with an antisite pair (64 atoms, 3 defect positions): 20 s on 16 vCPUs (Intel Xeon).", "r²SCAN relaxation in a fixed cell, 4 runs (64 atoms, 3×3×3 k-mesh, spin-polarised): from 3.1 min (4 steps) to 4.8 min (5 steps) on 16 vCPUs (AMD EPYC), summing to 14 min.", "r²SCAN single point, 7 runs (spin-polarised): from 13 s (16 atoms, 108 k-points) to 3.3 min (64 atoms, 36 k-points) on 16 vCPUs (AMD EPYC), summing to 13 min.", "Together these used 7.4 vCPU-hours.", "Its runs, timed or not, include those on the perfect crystal."]}}